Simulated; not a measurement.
{"formula": "Na2UGeO6", "space_group": "P4_2/m", "property": "relaxed structure and formation energy", "method": {"name": "r²SCAN", "program": "dft", "known_error": "On compounds of Pa to Cm in our tests, with or without rVV10, it missed over 50 measured formation enthalpies by 0.07 to 0.08 eV per atom and 147 volumes by 2.2% on average. Its competing phases and elements may have used any of our builds. Put on one zero, their energies agreed within 0.13 meV per atom in nine of ten, but about one magnetic run in fifty ended in another state."}, "notes": ["A learned potential took the relaxation's first steps, and DFT finished it. No distortion of lower symmetry was looked for, except any that an order of spins or orbitals brings, so the crystal may be unstable against one.", "The values with spin–orbit coupling rest on a further run, with no atom moved. All the others leave it out. With Pa to Cm we haven't tested the coupling's effect on the formation energy against measurement, and it can differ much between functionals and between programs.", "The hull is built from a list of measured and predicted phases of these elements, in the same method. Most of those were relaxed by a learned potential and then loosely by DFT, which in a few left the potential's cell as it was.", "In our tests the cohesive energies of Th to Cm missed by up to 1 eV per atom.", "A label such as Na1 counts that element's sites, in the structure's order.", "The formation energy is relative to bcc Na, α-U, diamond Ge and O₂ molecules.", "Our list of phases has no other structure of this formula, so none was compared.", "Uranium has no stable isotope, so this crystal is radioactive.", "Where empty 5f levels set the gap, that in r²SCAN can be far narrower than a hybrid functional's, and we haven't tested it against measurement.", "With spin–orbit coupling a gap in r²SCAN is usually too narrow, so it needn't be nearer the real one than the gap without."], "structure": {"cell": {"a": 5.394, "c": 9.616}, "sites": [["Na", "2c", 0, 0.5, 0], ["Na", "2e", 0, 0, 0.25], ["U", "2d", 0, 0.5, 0.5], ["Ge", "2f", 0.5, 0.5, 0.25], ["O", "4j", 0.2002, 0.1595, 0], ["O", "8k", 0.2698, 0.341, 0.345]], "relaxed_in": "r²SCAN", "before_relaxation": {"source": "a calculated one from the Open Quantum Materials Database", "space_group": "P4_2/m", "cell": {"a": 5.367, "c": 9.633}, "sites": [["Na", "2c", 0, 0.5, 0], ["Na", "2e", 0, 0, 0.25], ["U", "2d", 0, 0.5, 0.5], ["Ge", "2f", 0.5, 0.5, 0.25], ["O", "4j", 0.199, 0.1593, 0], ["O", "8k", 0.2718, 0.3312, 0.3447]]}}, "values": {"formation_energy_eV_per_atom": -2.541, "energy_above_hull_meV_per_atom": 0, "cohesive_energy_eV_per_atom": 5.4, "band_gap_eV": 2.68, "gap_is_direct": false, "least_direct_gap_eV": 2.71, "density_g_per_cm3": 5.37, "volume_Å3_per_atom": 13.99, "magnetic_order": "none", "formation_energy_with_spin_orbit_eV_per_atom": -2.56, "band_gap_with_spin_orbit_eV": 2.44, "least_direct_gap_with_spin_orbit_eV": 2.44, "dimensions_of_bonding": 3, "is_polar": false, "nearest_neighbours_Å": {"Ge–O": 1.76, "U–O": 1.83, "Na–O": 2.13}, "neighbours": {"Na1": "6 O (2 at 2.13 and 4 at 2.67 Å, the nearest two 180° apart)", "Na2": "8 O (4 at 2.52 and 4 at 2.77 Å) [distorted NaO₈ triangular dodecahedron]", "U": "6 O (2 at 1.83 and 4 at 2.25 Å, the nearest two 180° apart) [UO₆ octahedron, uneven bonds, angles 83 to 97°]", "Ge": "4 O at 1.76 Å [GeO₄ tetrahedron, angles 106 to 118°]", "O1": "1 U at 1.83 Å and 3 Na (1 at 2.13 and 2 at 2.77 Å)", "O2": "1 Ge at 1.76 Å, 1 U at 2.25 Å and 2 Na at 2.52 and 2.67 Å"}, "shortest_distances_of_other_pairs_Å": {"Na–Na": 3.61, "Na–U": 3.61, "Na–Ge": 3.61, "U–Ge": 3.61}, "lowest_mixture_of_other_formulas": [{"formula": "Na2UO4", "space_group": "Pbam", "share_of_atoms": 0.389, "formation_energy_eV_per_atom": -2.816, "structure_is_from": "the Materials Project"}, {"formula": "Na4Ge9O20", "space_group": "I4_1/a", "share_of_atoms": 0.367, "formation_energy_eV_per_atom": -1.894, "structure_is_from": "the Materials Project"}, {"formula": "Na2U2O7", "space_group": "C2/m", "share_of_atoms": 0.244, "formation_energy_eV_per_atom": -3.025, "structure_is_from": "the Materials Project"}], "energy_above_that_mixture_meV_per_atom": -12}, "notes_on_the_results": {"notes": ["Through its 6 O, Na1 shares edges with 4 Na and 2 U, and corners with 2 U and 4 Ge. Through its 8 O, Na2 shares edges with 6 Na and 4 U, and corners with 4 Ge. Through its 6 O, U shares edges with 6 Na, and corners with 2 Na and 4 Ge. Through its 4 O, Ge shares corners with 8 Na and 4 U.", "The relaxed crystal is itself among the listed phases, one from OQMD.", "No moments survive from a start with parallel spins.", "The band gap is indirect, from a point near k = (0.2, 0.09, 0.5) to M. The least direct gap lies at a point near k = (0.21, 0.08, 0.5). Here k is in the reciprocal axes of the conventional cell."]}, "run_times": {"relaxation_and_ground_state": ["The learned potential PET-OMat, first guess at the structure, which DFT may not use (20 atoms): 9 s on 4 vCPUs (Intel Xeon).", "r²SCAN single point, 3 runs (20 atoms): from 27 s (36 k-points, spin-polarised) to 66 s (128 k-points) on 4 vCPUs, summing to 2.0 min.", "r²SCAN relaxation (20 atoms, 36 k-points, 6 steps): 26 s on 4 vCPUs (AMD EPYC 9R45).", "r²SCAN single point with band energies (20 atoms, 36 k-points, bands at 50 k-points): 7 s on 16 vCPUs (AMD EPYC).", "r²SCAN single point with band energies, 2 runs (20 atoms, 36 k-points): 15 s (bands at 21 k-points) and 16 s (bands at 10 k-points) on 4 vCPUs.", "r²SCAN+SOC single point with band energies, 2 runs (20 atoms, 36 k-points): 12 s (bands at 13 k-points) and 17 s (with a search for the band edges over many further k-points) on 16 vCPUs.", "Together these used 22 vCPU-minutes."]}}